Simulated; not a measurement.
{"formula": "Ca2Pd5Ga4", "space_group": "Fmmm", "property": "orbital make-up of the electronic states", "method": {"name": "r²SCAN, with Löwdin's projections of the states", "program": "our DFT code", "known_error": "In our tests on 61 crystals, our DFT code and VASP agreed within 0.05 eV on a centre and 1 point on a share nine times in ten, but another choice of orbitals often changes a share by 10 to 60% of itself, and typically moves a centre by 0.1 eV, or by 0.3 for an early metal's d and 0.7 for a metal's p."}, "notes": ["Our DFT code projects the states on free atoms' orbitals, made orthogonal by Löwdin's method, and our own script averages over energy, so counts and shares are approximate.", "A shell's centre is the mean energy of the middle 80% of its filled states, over all its element's atoms, and its marks are the means around their 10% and 90% points. Its count includes its share of the bonds, so a formally empty shell has one too.", "Energies are from the Fermi level, and states are counted down to −12 eV, or −17 for Ga 4s and Ga 4p. A shell may have gaps between its marks, so its centre is a mean and needn't be a level. Weight in a distant band can pull a mark far out, and the centre too.", "Densities of states are of both spins, and are converged to about 5%, except beside narrow peaks and in dips. Those at the Fermi level are averaged over about 0.1 eV, so beside a steep edge they take in its tail.", "The rest of the states lies in shells that aren't named, such as most elements' outer s, or in no orbital, as between the atoms. Most metals' empty p shells aren't projected on, so their neighbours' counts and shares take in part of that weight.", "The empty d shell of Ca is projected on for the shares, and not for the counts.", "The d shell of Ca is wide enough to take in part of the neighbours' states, so its weight at the Fermi level can be too high."], "structure": {"cell": {"a": 5.67, "b": 9.582, "c": 15.234}, "sites": [["Ca", "8i", 0, 0, 0.3725], ["Pd", "4a", 0, 0, 0], ["Pd", "8e", 0.25, 0.25, 0], ["Pd", "8f", 0.25, 0.25, 0.25], ["Ga", "16m", 0, 0.1587, 0.1292]], "relaxed_in": "r²SCAN", "starting_structure": "a calculated one from the Alexandria database"}, "values": {"filled_shells": {"Pd 4d": {"electrons_per_atom": 9.3, "centre_eV": -3.47, "lower_mark_eV": -5.1, "upper_mark_eV": -2.1}, "Ga 4s": {"electrons_per_atom": 1.3, "centre_eV": -6.72, "lower_mark_eV": -8.7, "upper_mark_eV": -1.8}, "Ga 4p": {"electrons_per_atom": 2.3, "centre_eV": -3.08, "lower_mark_eV": -6.1, "upper_mark_eV": -0.5}}, "states_at_the_fermi_level_per_eV_per_atom": 0.39, "mean_states_per_eV_per_atom_in_ranges_from_the_fermi_level": {"−1.5 to 0 eV": 0.36, "−0.3 to 0 eV": 0.39, "0 to 0.3 eV": 0.38, "0 to 1.5 eV": 0.44}, "shares_at_the_fermi_level_percent": {"Ga 4p": 49, "Pd 4d": 25, "Ca 3d": 10, "Ga 4s": 6, "the rest": 10}, "states_at_the_fermi_level_per_eV_per_atom_of_its_element": {"Ca 3d": 0.23, "Pd 4d": 0.22, "Ga 4s": 0.062, "Ga 4p": 0.52}}, "ground_state": {"method": "r²SCAN", "program": "our DFT code", "energy_above_hull_meV_per_atom": 46, "magnetic_order": "none"}, "notes_on_the_results": {"notes": ["Within 1.5 eV of the Fermi level the density of states, per eV and atom and averaged over about 0.1 eV, is highest (0.55) at +0.90 eV. Within 1.5 eV of the Fermi level it is lowest (0.21) at −0.60 eV."]}, "run_times": {"this_property": ["Our DFT code, r²SCAN single point with density of states, 2 runs (11 atoms, 8×8×8 k-mesh, 14×14×14 k-mesh for the density of states): 43 to 46 s each on 16 vCPUs (AMD EPYC).", "Of these, the runs added for the analysis of the shells (methods run: r²SCAN) used 11 vCPU-minutes.", "Of these, the runs added for the analysis of the Fermi level (methods run: r²SCAN) used 12 vCPU-minutes.", "A calculation may also rest on runs that weren't added for it."]}}